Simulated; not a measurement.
{"formula": "Y7Rh2Se2", "space_group": "Imm2", "property": "relaxed structure and formation energy", "method": {"name": "r²SCAN", "program": "dft", "known_error": "On alloys and other crystals with few anions or none in our tests, it missed measured formation enthalpies by 0.05 eV per atom and volumes by 1.5% on average. Its competing phases and elements may have used any of our builds. Put on one zero, their energies agreed within 0.13 meV per atom in nine of ten, but about one magnetic run in fifty ended in another state."}, "notes": ["A learned potential took the relaxation's first steps, and DFT finished it. No distortion of lower symmetry was looked for, except any that an order of spins or orbitals brings, so the crystal may be unstable against one.", "The hull is built from a list of measured and predicted phases of these elements, in the same method. Most of those were relaxed by a learned potential and then loosely by DFT, which in a few left the potential's cell as it was.", "In our tests the cohesive energies of 22 transition metals missed by 0.4 eV per atom on average, and a compound carries its elements' errors in proportion.", "The states at the Fermi level are averaged over about 0.1 eV.", "A label such as Y1 counts that element's sites, in the structure's order.", "The formation energy is relative to hcp Y (ferromagnetic in r²SCAN, unlike the real metal; the moments lower that metal by about 40 meV per Y atom), fcc Rh and trigonal Se.", "Our list of phases has no other structure of this formula, so none was compared."], "values": {"formation_energy_eV_per_atom": -1.097, "energy_above_hull_meV_per_atom": 14, "cohesive_energy_eV_per_atom": 5.17, "band_gap_eV": 0.0, "states_at_fermi_level_per_eV_per_atom": 0.57, "unenhanced_sommerfeld_coefficient_mJ_per_K2_per_mol_of_atoms": 1.34, "density_g_per_cm3": 5.92, "volume_Å3_per_atom": 25.14, "magnetic_order": "none", "dimensions_of_bonding": 3, "is_polar": true, "nearest_neighbours_Å": {"Y–Rh": 2.8, "Y–Se": 2.98}, "neighbours": {"Y1": "3 Se (2 at 3.04 and 1 at 3.22 Å), 10 Y (4 at 3.57, 4 at 3.69 and 2 at 3.90 Å) and 2 Rh at 3.77 Å", "Y2": "2 Rh at 2.85 Å, 3 Se (1 at 2.98 and 2 at 3.06 Å) and 6 Y at 3.44 to 3.78 Å", "Y3": "3 Rh (2 at 2.80 and 1 at 3.06 Å), 1 Se at 3.07 Å and 8 Y at 3.44 to 3.58 Å", "Y4": "3 Rh (2 at 2.95 and 1 at 3.57 Å), 2 Se at 3.02 Å and 7 Y at 3.45 to 3.78 Å", "Rh": "9 Y (7 at 2.80 to 3.06 and 2 at 3.57 to 3.77 Å)", "Se1": "7 Y (2 at 2.98, 4 at 3.02 and 1 at 3.22 Å)", "Se2": "8 Y (2 at 3.04, 4 at 3.06 and 2 at 3.07 Å)"}, "shortest_distances_of_other_pairs_Å": {"Rh–Rh": 3.9}, "lowest_mixture_of_other_formulas": [{"formula": "Y3Rh", "space_group": "Pnma", "share_of_atoms": 0.436, "formation_energy_eV_per_atom": -0.52, "structure_is_from": "the Materials Project"}, {"formula": "Y6RhSe5", "space_group": "C2/m", "share_of_atoms": 0.436, "formation_energy_eV_per_atom": -1.855, "structure_is_from": "Alexandria"}, {"formula": "Y5Rh2", "space_group": "C2/c", "share_of_atoms": 0.127, "formation_energy_eV_per_atom": -0.586, "structure_is_by_analogy": true}], "energy_above_that_mixture_meV_per_atom": 14}, "structure": {"cell": {"a": 3.895, "b": 15.289, "c": 9.289}, "sites": [["Y", "2a", 0, 0, 0], ["Y", "4d", 0, 0.1232, 0.404], ["Y", "4d", 0, 0.3169, 0.6152], ["Y", "4d", 0, 0.3612, 0.2512], ["Rh", "4d", 0, 0.2415, 0.9206], ["Se", "2a", 0, 0, 0.653], ["Se", "2b", 0, 0.5, 0.7516]], "relaxed_in": "r²SCAN", "before_relaxation": {"source": "a calculated one, made by putting other elements into a structure from the Materials Project or the Crystallography Open Database and relaxing it with the learned potential PET-OMat", "space_group": "Imm2", "cell": {"a": 3.845, "b": 15.425, "c": 9.343}, "sites": [["Y", "2a", 0, 0, 0], ["Y", "4d", 0, 0.122, 0.4067], ["Y", "4d", 0, 0.3178, 0.6138], ["Y", "4d", 0, 0.3617, 0.2513], ["Rh", "4d", 0, 0.2403, 0.9126], ["Se", "2a", 0, 0, 0.6562], ["Se", "2b", 0, 0.5, 0.7514]]}}, "notes_on_the_results": {"notes": ["Through its 1 to 3 Se, each Y shares a face with 0 to 1 Y, edges with 0 to 2 Y, and corners with 7 to 16 Y (Y–Se–Y 68 to 145°). That count leaves out Rh.", "The relaxed crystal is itself among the listed phases, one built by analogy with a form of Lu₇Rh₂Te₂.", "No lower state came from starting with parallel spins. The relaxation ended with a net 0.16 μB in its cell of 11 atoms, which counts as only a trace, so the final run had no spin."]}, "run_times": {"relaxation_and_ground_state": ["The learned potential PET-MAD, first guess at the structure, which DFT may not use (11 atoms): 10 s on 4 vCPUs (AMD EPYC).", "r²SCAN single point, 5 runs (11 atoms): from 19 s (135 k-points, light settings) to 73 s (135 k-points, spin-polarised, light settings) on 4 vCPUs (AMD EPYC), summing to 4.1 min.", "r²SCAN relaxation, 2 runs (11 atoms, 144 k-points, spin-polarised, 7 steps): 1.8 min each on 16 vCPUs (AMD EPYC).", "r²SCAN single point with band energies (11 atoms, 192 k-points, bands at 160 k-points): 20 s on 16 vCPUs (AMD EPYC).", "Together these used 80 vCPU-minutes."]}}